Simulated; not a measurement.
{"series": "Ions by the loss of X from Sn(NH2)X2, in the gas", "what_changes": "the ligand X", "about": "These values are gathered from the members' own records, and the series may have further members that aren't given here. A pair of members is compared in the methods that have both. The methods disagree on it if two put it in opposite orders, each by more than any stated margin, and it's otherwise too close to tell if one is within that margin. Signs are counted likewise. A percentage is null where the mean size is within the margin. Agreement between methods doesn't show that they're right.", "quantities": [{"quantity": "the threshold at 0 K of dissociative attachment, with the electron on what is lost, in eV", "methods_and_checks": ["A threshold is the least energy that an electron has to bring for the parts at rest, with no barrier or resonance calculated, and a negative one means that the step gives out energy. Single points in PySCF, in a triple-zeta basis with diffuse functions (quadruple zeta for CCSD(T)), on ωB97X-D3(BJ) structures, with a shared spin–orbit shift and, unless the value is vertical, zero-point energy. A member may never have been made. Each ion has the lowest form that any start reached. Other isomers weren't searched for, and may lie lower. Thresholds of attachment aren't checked against measurements."], "members": [{"member": "e⁻ + SnH2(NH2) → SnH(NH2) + H⁻ (X = H)", "ωB97M-V": 0.73, "PBE0-D3(BJ)": 0.91, "r²SCAN-D4": 0.91, "B2GP-PLYP-D3(BJ)": 0.85, "CCSD(T)": 0.72}, {"member": "e⁻ + SnMe2(NH2) → SnMe(NH2) + CH3⁻ (X = Me)", "ωB97M-V": 1.18, "PBE0-D3(BJ)": 1.34, "r²SCAN-D4": 1.31, "B2GP-PLYP-D3(BJ)": 1.18, "CCSD(T)": 1.14}, {"member": "e⁻ + SnF2(NH2) → SnF(NH2) + F⁻ (X = F)", "ωB97M-V": -0.43, "PBE0-D3(BJ)": -0.29, "r²SCAN-D4": -0.14, "B2GP-PLYP-D3(BJ)": -0.52, "CCSD(T)": -0.44}, {"member": "e⁻ + SnCl2(NH2) → SnCl(NH2) + Cl⁻ (X = Cl)", "ωB97M-V": -1.66, "PBE0-D3(BJ)": -1.49, "r²SCAN-D4": -1.44, "B2GP-PLYP-D3(BJ)": -1.68, "CCSD(T)": -1.67}], "agreement": {"margin": 0.05, "all methods": {"on_each_member's_sign": {"agree": 4, "disagree": 0}, "on_each_pair's_order": {"agree": 6, "disagree": 0}}, "PBE0-D3(BJ) against ωB97M-V": {"on_each_member's_sign": {"agree": 4, "disagree": 0}, "on_each_pair's_order": {"agree": 6, "disagree": 0}, "mean_difference": 0.163, "mean_absolute_difference_as_percent_of_the_mean_size": 16.3, "mean_absolute_difference_in_changes_between_members_as_percent_of_their_mean_size": 1.3}, "r²SCAN-D4 against ωB97M-V": {"on_each_member's_sign": {"agree": 4, "disagree": 0}, "on_each_pair's_order": {"agree": 6, "disagree": 0}, "mean_difference": 0.205, "mean_absolute_difference_as_percent_of_the_mean_size": 20.5, "mean_absolute_difference_in_changes_between_members_as_percent_of_their_mean_size": 5.4}, "B2GP-PLYP-D3(BJ) against ωB97M-V": {"on_each_member's_sign": {"agree": 4, "disagree": 0}, "on_each_pair's_order": {"agree": 6, "disagree": 0}, "mean_difference": 0.0025, "mean_absolute_difference_as_percent_of_the_mean_size": 5.8, "mean_absolute_difference_in_changes_between_members_as_percent_of_their_mean_size": 6.7}, "CCSD(T) against ωB97M-V": {"on_each_member's_sign": {"agree": 4, "disagree": 0}, "on_each_pair's_order": {"agree": 6, "disagree": 0}, "mean_difference": -0.0175, "mean_absolute_difference_as_percent_of_the_mean_size": 1.8, "mean_absolute_difference_in_changes_between_members_as_percent_of_their_mean_size": 0.9}}}, {"quantity": "the threshold at 0 K of dissociative ionisation, in eV", "methods_and_checks": ["A threshold is the least energy that an electron has to bring for the parts at rest, with no barrier or resonance calculated, and a negative one means that the step gives out energy. Single points in PySCF, in a triple-zeta basis with diffuse functions (quadruple zeta for CCSD(T)), on ωB97X-D3(BJ) structures, with a shared spin–orbit shift and, unless the value is vertical, zero-point energy. A member may never have been made. Each ion has the lowest form that any start reached. Other isomers weren't searched for, and may lie lower. The check that follows covers only the members that are marked as within it. On 16 measured thresholds of dissociative ionisation (of halomethanes, three hydrides and three carbonyls), ωB97M-V is off by a mean of 0.25 eV (2.1%), which passes the limit of 3% that was set beforehand, as do its trends."], "members": [{"member": "e⁻ + SnH2(NH2) → SnH(NH2)⁺ + H + 2 e⁻ (X = H)", "ωB97M-V": 9.98, "PBE0-D3(BJ)": 9.91, "r²SCAN-D4": 9.99, "B2GP-PLYP-D3(BJ)": 9.85, "CCSD(T)": 10.0}, {"member": "e⁻ + SnMe2(NH2) → SnMe(NH2)⁺ + CH3 + 2 e⁻ (X = Me)", "ωB97M-V": 9.24, "PBE0-D3(BJ)": 9.17, "r²SCAN-D4": 9.06, "B2GP-PLYP-D3(BJ)": 9.13, "CCSD(T)": 9.27}, {"member": "e⁻ + SnF2(NH2) → SnF(NH2)⁺ + F + 2 e⁻ (X = F)", "ωB97M-V": 11.97, "PBE0-D3(BJ)": 11.91, "r²SCAN-D4": 12.12, "B2GP-PLYP-D3(BJ)": 11.87, "CCSD(T)": 12.03}, {"member": "e⁻ + SnCl2(NH2) → SnCl(NH2)⁺ + Cl + 2 e⁻ (X = Cl)", "ωB97M-V": 10.96, "PBE0-D3(BJ)": 10.97, "r²SCAN-D4": 11.07, "B2GP-PLYP-D3(BJ)": 10.84, "CCSD(T)": 10.95}], "agreement": {"margin": 0.05, "all methods": {"on_each_member's_sign": {"agree": 4, "disagree": 0}, "on_each_pair's_order": {"agree": 6, "disagree": 0}}, "PBE0-D3(BJ) against ωB97M-V": {"on_each_member's_sign": {"agree": 4, "disagree": 0}, "on_each_pair's_order": {"agree": 6, "disagree": 0}, "mean_difference": -0.0475, "mean_absolute_difference_as_percent_of_the_mean_size": 0.5, "mean_absolute_difference_in_changes_between_members_as_percent_of_their_mean_size": 2.7}, "r²SCAN-D4 against ωB97M-V": {"on_each_member's_sign": {"agree": 4, "disagree": 0}, "on_each_pair's_order": {"agree": 6, "disagree": 0}, "mean_difference": 0.0225, "mean_absolute_difference_as_percent_of_the_mean_size": 1.1, "mean_absolute_difference_in_changes_between_members_as_percent_of_their_mean_size": 11.9}, "B2GP-PLYP-D3(BJ) against ωB97M-V": {"on_each_member's_sign": {"agree": 4, "disagree": 0}, "on_each_pair's_order": {"agree": 6, "disagree": 0}, "mean_difference": -0.115, "mean_absolute_difference_as_percent_of_the_mean_size": 1.1, "mean_absolute_difference_in_changes_between_members_as_percent_of_their_mean_size": 1.1}, "CCSD(T) against ωB97M-V": {"on_each_member's_sign": {"agree": 4, "disagree": 0}, "on_each_pair's_order": {"agree": 6, "disagree": 0}, "mean_difference": 0.025, "mean_absolute_difference_as_percent_of_the_mean_size": 0.3, "mean_absolute_difference_in_changes_between_members_as_percent_of_their_mean_size": 2.4}}}, {"quantity": "the threshold at 0 K of dissociative attachment, with the electron on what remains, in eV", "methods_and_checks": ["A threshold is the least energy that an electron has to bring for the parts at rest, with no barrier or resonance calculated, and a negative one means that the step gives out energy. Single points in PySCF, in a triple-zeta basis with diffuse functions (quadruple zeta for CCSD(T)), on ωB97X-D3(BJ) structures, with a shared spin–orbit shift and, unless the value is vertical, zero-point energy. A member may never have been made. Each ion has the lowest form that any start reached. Other isomers weren't searched for, and may lie lower. Thresholds of attachment aren't checked against measurements."], "members": [{"member": "e⁻ + SnH2(NH2) → SnH(NH2)⁻ + H (X = H)", "ωB97M-V": 1.0, "PBE0-D3(BJ)": 0.93, "r²SCAN-D4": 0.96, "B2GP-PLYP-D3(BJ)": 0.91, "CCSD(T)": 0.93}, {"member": "e⁻ + SnMe2(NH2) → SnMe(NH2)⁻ + CH3 (X = Me)", "ωB97M-V": 0.92, "PBE0-D3(BJ)": 0.88, "r²SCAN-D4": 0.72, "B2GP-PLYP-D3(BJ)": 0.84, "CCSD(T)": 0.83}, {"member": "e⁻ + SnF2(NH2) → SnF(NH2)⁻ + F (X = F)", "ωB97M-V": 2.37, "PBE0-D3(BJ)": 2.33, "r²SCAN-D4": 2.52, "B2GP-PLYP-D3(BJ)": 2.32, "CCSD(T)": 2.35}, {"member": "e⁻ + SnCl2(NH2) → SnCl(NH2)⁻ + Cl (X = Cl)", "ωB97M-V": 1.08, "PBE0-D3(BJ)": 1.15, "r²SCAN-D4": 1.23, "B2GP-PLYP-D3(BJ)": 1.03, "CCSD(T)": 1.01}], "agreement": {"margin": 0.05, "all methods": {"on_each_member's_sign": {"agree": 4, "disagree": 0}, "on_each_pair's_order": {"agree": 5, "disagree": 0, "too_close_to_tell": 1}}, "PBE0-D3(BJ) against ωB97M-V": {"on_each_member's_sign": {"agree": 4, "disagree": 0}, "on_each_pair's_order": {"agree": 5, "disagree": 0, "too_close_to_tell": 1}, "mean_difference": -0.02, "mean_absolute_difference_as_percent_of_the_mean_size": 4.1, "mean_absolute_difference_in_changes_between_members_as_percent_of_their_mean_size": 9.5}, "r²SCAN-D4 against ωB97M-V": {"on_each_member's_sign": {"agree": 4, "disagree": 0}, "on_each_pair's_order": {"agree": 6, "disagree": 0}, "mean_difference": 0.015, "mean_absolute_difference_as_percent_of_the_mean_size": 10.1, "mean_absolute_difference_in_changes_between_members_as_percent_of_their_mean_size": 28.0}, "B2GP-PLYP-D3(BJ) against ωB97M-V": {"on_each_member's_sign": {"agree": 4, "disagree": 0}, "on_each_pair's_order": {"agree": 6, "disagree": 0}, "mean_difference": -0.0675, "mean_absolute_difference_as_percent_of_the_mean_size": 5.0, "mean_absolute_difference_in_changes_between_members_as_percent_of_their_mean_size": 3.4}, "CCSD(T) against ωB97M-V": {"on_each_member's_sign": {"agree": 4, "disagree": 0}, "on_each_pair's_order": {"agree": 6, "disagree": 0}, "mean_difference": -0.0625, "mean_absolute_difference_as_percent_of_the_mean_size": 4.7, "mean_absolute_difference_in_changes_between_members_as_percent_of_their_mean_size": 4.7}}}]}